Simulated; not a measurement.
{"formula": "Re2P", "space_group": "Pnma", "property": "relaxed structure and ground state", "method": {"name": "optB86b-vdW", "program": "VASP 6.6.1", "in_general": "The crystal is relaxed with density functional theory in VASP, a plane-wave PAW code, using optB86b-vdW, a nonlocal van der Waals functional, with spin. DFT starts from a learned potential's guess (PET-MAD or PET-OMat) where that lies near the starting structure, and from the starting structure too where the guess goes far. A few collinear magnetic orders are tried wherever a moment survives, and the relaxation keeps the starting symmetry unless such an order lowers it. All this is at 0 K, for perfectly ordered crystals, without zero-point energy, spin–orbit coupling or a Hubbard U. VASP gives the energies, forces and stresses, and our own optimiser moves the atoms and the cell, with the stress corrected for the finite cutoff."}, "structure": {"cell": {"a": 5.552, "b": 2.947, "c": 10.072}, "sites": [["Re", "4c", 0.1461, 0.25, 0.2135], ["Re", "4c", 0.1738, 0.25, 0.9352], ["P", "4c", 0.0971, 0.25, 0.6023]], "relaxed_in": "optB86b-vdW", "starting_structure": "a measured one from the Crystallography Open Database", "before_relaxation": {"space_group": "Pnma", "cell": {"a": 5.54, "b": 2.939, "c": 10.04}, "sites": [["Re", "4c", 0.148, 0.25, 0.215], ["Re", "4c", 0.1705, 0.25, 0.9345], ["P", "4c", 0.105, 0.25, 0.61]]}}, "values": {"volume_Å3_per_atom": 13.74, "density_g_per_cm3": 16.26, "formation_energy_eV_per_atom": -0.294, "band_gap_eV": 0.0, "magnetic_order": "none"}, "measured": ["Measured at an unlisted temperature: a = 5.540 Å, b = 2.939 Å and c = 10.040 Å (Wyckoff, Crystal Structures, volume 1, 1963; COD 9009204). The relaxed volume is 0.8% larger. In the measured cell, the relaxed fractional coordinates put every atom within 0.09 Å of its measured place."], "notes_on_the_results": {"notes": ["Relaxed Re₂P: space group Pnma, 12 atoms in the primitive cell, 13.74 Å³ per atom, 16.26 g/cm³", "Neighbours: Re1 has 4 P (2 at 2.34 and 2 at 2.73 Å, the nearest two 78° apart) and 9 Re at 2.75 to 2.95 Å. Re2 has 3 P (1 at 2.38 and 2 at 2.57 Å) and 9 Re at 2.75 to 2.95 Å [1 more P at 3.22 Å]. P has 7 Re at 2.34 to 2.73 Å and 2 P at 2.75 Å.", "Formation energy: −0.294 eV per atom, from hcp Re (space group P6_3/mmc) and black P (space group Cmce; measured enthalpies usually start from red P or else from white P, which lies higher).", "Magnetism: no moments. No lower state came from starting with parallel spins.", "Band gap (optB86b-vdW): none, so it is a metal. The density of states at the Fermi level, averaged over about 0.1 eV, is 0.46 per eV per atom."]}, "run_times": {"this_calculation": ["VASP, optB86b-vdW single point, 4 runs (12 atoms): from 56 s (162 k-points, light settings) to 2.0 min (162 k-points, spin-polarised, light settings) on 16 vCPUs, summing to 5.8 min.", "The learned potential PET-OMat, finite-difference Hessian to precondition DFT's relaxation, 2 runs (12 atoms): 9 to 11 s each on 4 vCPUs (AMD EPYC).", "VASP, optB86b-vdW relaxation, 2 runs (12 atoms, 4 steps): 4.0 min (112 k-points) and 6.0 min (300 k-points) on 16 vCPUs (Intel Xeon).", "VASP, optB86b-vdW single point with band energies (12 atoms, 270 k-points, bands at 150 k-points): 3.8 min on 16 vCPUs (Intel Xeon).", "Together these used 5.3 vCPU-hours."]}}